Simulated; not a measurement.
{"title": "HI breaking the Si–Si chain bond of (*Si)(*SiH)₂SiI, on Si(110), with one H on each top Si atom", "sort": "cleavage of a chain bond", "process": "chemical etching, by neutral molecules or atoms in a vacuum, with no ions, light or solvent", "equation": "(*Si)(*SiH)₂SiI + HI(g) → (*Si)(*SiH)SiI₂ + *SiH₂", "notation": "A star marks an atom that is bound to the rest of the solid, a dot a dangling bond, and (g) one molecule or atom in the gas.", "surface": "Si(110), with one H on each top Si atom. On the reacting Si atom, I took the place of H.", "molecules": ["HI, hydrogen iodide"], "series": [{"series": "A molecule breaks one of a surface atom's bonds (the proton's relay: none; the surface: Si(110), with one H on each top Si atom; the site: 1; the bond: to *SiH (a chain bond); the atom's end groups: I; the atom's bonds to the solid: 3)", "what_changes": "the etchant", "here": "HI"}, {"series": "A molecule breaks one of a surface atom's bonds (the etchant: HI; the proton's relay: none; the surface: Si(110), with one H on each top Si atom; the site: 1; the atom's end groups: I; the atom's bonds to the solid: 3; the kind of bond: one to the solid)", "what_changes": "the bond", "here": "to *SiH (a chain bond)"}, {"series": "A molecule breaks one of a surface atom's bonds (the etchant: HI; the proton's relay: none; the atom's end groups: I; the atom's bonds to the solid: 3; the kind of bond: one to the solid)", "what_changes": "the surface and its site, and where an atom has unlike bonds the one that breaks", "here": "Si(110), with one H on each top Si atom; site 1; (*Si)(*SiH)₂SiI; bond to *SiH (a chain bond)"}, {"series": "A molecule breaks one of a surface atom's bonds (the etchant: HI; the proton's relay: none; the surface: Si(110), with one H on each top Si atom; the site: 1; the atom's end groups at first: I; the kind of bond: one to the solid; the earlier steps' gas: HI)", "what_changes": "the number of earlier steps on that atom, and where an atom has unlike bonds the one that breaks", "here": "0, (*Si)(*SiH)₂SiI, bond to *SiH (a chain bond)"}, {"series": "A molecule breaks one of a surface atom's bonds (the etchant: HX; the proton's relay: none; the surface: Si(110), with one H on each top Si atom; the site: 1; the bond: to *SiH (a chain bond); the atom's end groups: X; the atom's bonds to the solid: 3)", "what_changes": "the halogen X", "here": "I"}], "method": {"slab": "The slab was cut from the bulk crystal, with 5 atomic layers and an H-capped back. The lowest layer and its H are held. For this record DFT relaxed all but the 24 held atoms of the slab's 84 (Si₆₀H₂₃I), in a periodic cell of 11.53 by 10.87 Å at 90° (1.25 nm²) that is 27.5 Å high. The cell's sides and the held atoms' places were set beforehand, with our DFT code, another plane-wave PAW code.", "dft": "Plane-wave PAW DFT in VASP 6.6.1, with a cutoff of 500 eV, a 2×2 mesh of k-points shifted from Γ by 0.5 and 0.5 of a step, Gaussian smearing of 0.01 eV and a dipole correction. Each gas is one molecule in a box, at the same cutoff. The PAW datasets are VASP's H_GW, I and Si, whose projectors are applied in real space on slabs. Structures were converged on r²SCAN+rVV10's own forces, to 0.03 eV/Å unless a doubt says otherwise, by our optimiser, in which a learned potential only chooses the next point. Each energy is then a single point from a fresh start, with its total moment held at a whole number. Where a closed shell on a slab had orbitals that polarise easily, or a narrow gap, a start with opposed moments was tried too, and a triplet if that won, if the gap was narrow or, in r²SCAN+rVV10, if one atom had filled and empty levels close together. A molecule with a small gap was tried at other total moments. Other methods began from r²SCAN+rVV10's moments, and on a slab kept an open shell's total. The lowest state is given, and that search can miss a lower one. The values in HSE06-D3(BJ), rev-vdW-DF2 and RPBE are such single points on r²SCAN+rVV10's structures, and not those methods' own minima or saddles. RPBE has no dispersion term, so can put a state that dispersion binds, as it does a large adsorbed molecule, far too high. Short launches in RPBE start each run, seed its spins, and print the charges of r²SCAN+rVV10's orbitals, which they then hold still. Their energies and forces, of which VASP can warn, aren't used. HSE06's exact exchange is on VASP's coarser grid (PRECFOCK = Fast), which by an estimate puts about 1% of such cases off by 0.02 to 0.05 eV, or over 10% of a small value.", "search": "Paths were searched with the potential PET-MAD (PET-MAD-S 1.6, learned from r²SCAN without spin), with D3(BJ) added. From 2 choices of reacting atoms it relaxed 95 poses with the bonds half made, tried to climb from 3 of them to saddles, and drove the bonds from 10 other starts, and found 11 paths, repeats included. 2 of the lowest paths were then tried in DFT. The record gives one that runs downhill from the gas if there is one, and otherwise the lowest, preferring those without side reactions. A lower path, or another reaction altogether, may exist. Any barrier between the gas and the path's start wasn't searched for in DFT. Beside those counts, a second search from 21 new starts, with another learned potential, offered DFT no further path. The lowest product was also sought by a second search, from new starts.", "clusters": "A value “on a cluster” is the slab's in HSE06-D3(BJ), plus the named method's less HSE06-D3(BJ)'s on H14I2Si6, which is cut from each structure around the reacting atoms, with H on its 10 cut bonds. A gas is its own cluster. Those runs are PySCF's, all-electron and scalar-relativistic (X2C), with density fitting and no counterpoise correction. The functionals are in x2c-TZVPPall with added diffuse functions, and the VV10 and rVV10 terms are evaluated on densities that were converged without them. CCSD(T) is on restricted Hartree–Fock orbitals in x2c-TZVPPall, with a frozen core, and without the empty natural orbitals that MP2 and HSE06 hardly fill. MP2 adds those orbitals and the step to x2c-QZVPPall with diffuse functions, without extrapolating. Whatever the cluster leaves out, such as most of a molecule's binding by dispersion, stays the hybrid's. As a test of the cut, the change from r²SCAN+rVV10 to HSE06-D3(BJ) in the reaction energy differs by 0.09 eV between cluster and slab, or 5% of that value. In six steps of deposition, ωB97M-V's values on a cluster lay a mean 0.07 eV (6%) from its values on the whole slab in our DFT code, mostly binding more, and 0.19 eV (25%) for one adsorption.", "zero_point_terms": "They are harmonic, from the vibrations of 12 atoms at and around the reacting bonds, with all the others held. DFT's are from central differences of 0.03 Å, which soften the turning of an X–H, so that a free H₂'s or HF's reads up to about 200i cm⁻¹. "}, "known_errors": ["Where 17 saddles from the same search were set against experiments, mostly for small molecules on silicon and metals, r²SCAN+rVV10's energy from the gas was off by 0.38 eV on average (70% of their mean size), and too low in 16. Against seven measured activation energies of eliminations from silanes, halodisilanes and germanes in the gas, r²SCAN+rVV10 with zero-point terms was off by 0.18 eV on average (8%), and missed our mark on the changes between like reactions (0.28 eV off, or about 100% of their mean size). On those molecules ωB97M-V (7%) and CCSD(T) (5%) met our marks. The highest step of one atom's removal didn't predict the measured activation energies of eight whole etches of Si and SiO₂, and missed our mark. Three of those, all by halogens or their atoms, had a stage for which no path to a stable product was found, and the other five were off by 0.8 eV on average (about 80%). These checks, and any counts of repeated searches, are from calculations in our DFT code, another code. The quickest 26 of 28 steps that were searched afresh in both codes had the same sort of outcome, though in one a search found only a part of the path. Their r²SCAN+rVV10 barriers and other energies differed by a mean 0.018 eV (under 2%), and by at most 0.05 eV but for two reaction energies (0.13 and 0.28 eV), whose searches probably found different products. The other 2 weren't compared.", "In a random 44 steps with a whole barrier, a harder search from another seed moved that by a mean 0.04 eV (3%), and lowered no highest saddle by over 0.05 eV, but in two it found only a barrier 0.3 or 0.5 eV (5 or 48%) higher. Of eight with a partial or stray path, it lowered one by 1.05 eV (75% of those barriers' mean). Of 11 with no barrier, it gave a saddle in one. ", "Energies are electronic ones, extrapolated to no smearing, with no zero-point, thermal or entropy terms and no spin–orbit coupling. They hold for this slab and coverage, and the slab's size wasn't varied for this case."], "reacting_bonds": {"mechanism_searched": "The reacting Si atom gains I, and the Si atom from which it parts gains H.", "site_and_mechanism": "directly", "bonds_to_form": ["Si49–I85", "Si56–H86"], "bonds_to_break": ["I85–H86", "Si49–Si56"]}, "outcome": "No saddle was found. The path rose to a shallow minimum 1.92 eV above its start. So as far as it was followed, the step needs only the rise to the path's end.", "values": [{"quantity": "rise with no saddle", "definition": "The energy of the path's end less that of the path's start. r²SCAN+rVV10 found no saddle on the way. The other methods didn't test for one.", "eV": {"r²SCAN+rVV10": 1.92, "CCSD(T) on a cluster": 2.06, "HSE06-D3(BJ)": 1.93, "rev-vdW-DF2": 1.8, "RPBE": 2.21, "ωB97M-V on a cluster": 1.96}, "agreement": "The slab's 3 methods with dispersion span 0.13 eV, or 7% of r²SCAN+rVV10's value.", "zero_point_term_to_add_eV": {"r²SCAN+rVV10": 0.02}}, {"quantity": "adsorption energy", "definition": "The energy of the path's start less that of the reactants apart. It's negative where the gas binds, before it reacts. Only places near the reacting sites were searched.", "eV": {"r²SCAN+rVV10": -0.21, "CCSD(T) on a cluster": -0.23, "HSE06-D3(BJ)": -0.31, "rev-vdW-DF2": -0.24, "RPBE": 0.03, "ωB97M-V on a cluster": -0.23}, "agreement": "The slab's 3 methods with dispersion agree on the sign, and span 0.10 eV, or 48% of r²SCAN+rVV10's value.", "zero_point_term_to_add_eV": {"r²SCAN+rVV10": 0.02}}, {"quantity": "reaction energy", "definition": "The energy of the path's end less that of the reactants apart. It's negative where the step releases energy. The product is the minimum in which this path ends, and may not be the lowest.", "eV": {"r²SCAN+rVV10": 1.71, "CCSD(T) on a cluster": 1.83, "HSE06-D3(BJ)": 1.62, "rev-vdW-DF2": 1.56, "RPBE": 2.24, "ωB97M-V on a cluster": 1.73}, "agreement": "The slab's 3 methods with dispersion agree on the sign, and span 0.15 eV, or 9% of r²SCAN+rVV10's value. RPBE, without dispersion, has the same sign as r²SCAN+rVV10.", "zero_point_term_to_add_eV": {"r²SCAN+rVV10": 0.04}}, {"quantity": "reaction energy to the lowest product found", "definition": "The same equation's energy, to the lowest product of a separate search over sites and conformers, which a learned potential proposed and DFT relaxed. No path to that product was calculated. This case's series take this value. Its route or site: directly. In it Si49 is bonded to Si56, I85, Si46 and I84; Si58 is bonded to H81, H86, Si40 and Si51; I85 is bonded to Si49; H86 is bonded to Si58.", "eV": {"r²SCAN+rVV10": 1.53, "HSE06-D3(BJ)": 1.35, "rev-vdW-DF2": 1.34, "RPBE": 2.02}, "agreement": "The slab's 3 methods with dispersion agree on the sign, and span 0.19 eV, or 12% of r²SCAN+rVV10's value. RPBE, without dispersion, has the same sign as r²SCAN+rVV10."}], "states": {"about": "All of these are r²SCAN+rVV10's, unless a key names another method. An atom's number is its place in the cell, and a bonded neighbour is any atom within about 1.3 times the sum of the covalent radii, which at a saddle can be a mere contact. Energies count from the surface before the step, with any arriving gas far away. Stiff vibrations are the harmonic ones above 1300 cm⁻¹, of the atoms around the reacting bonds alone. A slab's gap and edges are those of the whole thin slab at its k-points, surface states and underside included, so they aren't the material's own. Those points omit Γ, so they can overstate even the slab's gap, and serve only to compare states. Where a molecule has no bound empty level, its LUMO is a state of its box. The dipole is the whole cell's, and is positive where its positive end is on top. Bader's charges are left out where their basins were doubtful, and on a slab with covalent bonds between like atoms, where their signs can mislead. Hirshfeld's are on another scale, and are usually several times smaller. ", "in_order": [{"state": "the surface before the step", "is": "a minimum", "lengths_Å": {"Si49–Si56": 2.34}, "stiff_vibrations_per_cm": [2153, 2155, 2157], "bonded_neighbours_Å": {"Si49": "Si56 2.34, Si58 2.34, Si46 2.36, I84 2.49", "Si56": "H79 1.49, Si49 2.34, Si38 2.34, Si53 2.34"}, "hirshfeld_charges_e": {"Si49": 0.06, "Si56": 0.06}, "gap_eV": {"r²SCAN+rVV10": 2.07, "HSE06-D3(BJ)": 2.5}, "band_edges_from_the_vacuum_eV": {"r²SCAN+rVV10": {"highest_filled": -5.46, "lowest_empty": -3.39}, "HSE06-D3(BJ)": {"highest_filled": -5.71, "lowest_empty": -3.2}}, "dipole_e_Å": -0.11}, {"state": "the arriving gas", "is": "a molecule of HI", "lengths_Å": {"I85–H86": 1.61}, "stiff_vibrations_per_cm": [2345], "bonded_neighbours_Å": {"I85": "H86 1.61", "H86": "I85 1.61"}, "hirshfeld_charges_e": {"I85": -0.04, "H86": 0.04}, "homo_lumo_gap_eV": {"r²SCAN+rVV10": 5.61, "HSE06-D3(BJ)": 6.2}}, {"state": "the path's start", "is": "a minimum", "energy_eV": -0.21, "lengths_Å": {"Si49–I85": 5.03, "Si56–H86": 4.05, "I85–H86": 1.63, "Si49–Si56": 2.34}, "stiff_vibrations_per_cm": [2152, 2154, 2155, 2160], "bonded_neighbours_Å": {"Si49": "Si56 2.34, Si58 2.34, Si46 2.36, I84 2.50", "Si56": "H79 1.49, Si49 2.34, Si38 2.34, Si53 2.35", "I85": "H86 1.63", "H86": "I85 1.63"}, "hirshfeld_charges_e": {"Si49": 0.06, "Si56": 0.06, "I85": -0.03, "H86": 0.01}, "gap_eV": {"r²SCAN+rVV10": 2.07, "HSE06-D3(BJ)": 2.5}, "dipole_e_Å": -0.24}, {"state": "the path's end", "is": "a minimum", "energy_eV": 1.71, "lengths_Å": {"Si49–I85": 2.78, "Si56–H86": 1.56, "I85–H86": 3.04, "Si49–Si56": 3.14}, "stiff_vibrations_per_cm": [2046, 2167, 2199, 2248], "bonded_neighbours_Å": {"Si49": "H86 1.62, Si58 2.32, Si46 2.62, I84 2.46, I85 2.78", "Si56": "H79 1.48, H86 1.56, Si53 2.30, Si38 2.30", "I85": "Si49 2.78", "H86": "Si56 1.56, Si49 1.62"}, "hirshfeld_charges_e": {"Si49": 0.15, "Si56": 0.16, "I85": -0.18, "H86": -0.09}, "gap_eV": {"r²SCAN+rVV10": 1.59, "HSE06-D3(BJ)": 2.01}, "dipole_e_Å": -0.43, "other_bonds_since_the_reactants": "Si49–H86 formed"}]}, "structures": {"about": "Positions in Å of the reacting groups and the atoms that hold them, with the vacuum along +z. The minima and saddles are r²SCAN+rVV10's. The slab is periodic in its plane, so two bonded atoms may be printed a cell apart.", "the path's start": "Si38 3.84 6.81 12.94; Si46 5.77 2.70 12.99; Si49 5.77 4.18 14.83; Si53 1.93 4.09 14.87; Si56 3.83 5.47 14.85; Si58 7.72 5.47 14.85; H79 3.86 6.33 16.07; I84 5.77 3.04 17.07; I85 6.15 6.96 19.01; H86 6.00 5.51 18.27", "the path's end": "Si38 3.82 6.88 12.83; Si46 5.81 2.85 13.23; Si49 6.06 4.23 15.44; Si53 1.82 4.05 14.83; Si56 3.38 5.74 14.79; Si58 7.89 5.55 14.91; H79 3.29 6.63 15.97; I84 5.96 2.30 16.95; I85 5.65 5.86 17.65; H86 4.65 4.86 14.95"}, "run_times": ["search for the step's paths with the learned potential PET-MAD and D3(BJ) (86 atoms): 2,262 s on 16 vCPUs (AMD EPYC).", "starts for a second search with the learned potential PET-MAD and D3(BJ) (86 atoms): 226 s on 8 vCPUs (AMD EPYC).", "searches for saddles and their ends with a learned potential, and not DFT (86 atoms): 91 s on one shared H100.", "search for the lowest product with the learned potential PET-MAD and D3(BJ) (86 atoms): 281 s on 16 vCPUs (AMD EPYC).", "first guesses at the step's saddles with the learned potential PET-MAD and D3(BJ) (86 atoms): 155 s on 16 vCPUs (AMD EPYC).", "relaxations with a learned potential, and not DFT (86 atoms): 27 s on one shared H100.", "checks of the proposed structures with the learned potential PET-MAD and D3(BJ) (86 atoms): 22 s on 8 vCPUs (AMD EPYC).", "single points of a molecule or a capped cluster in HSE06-D3(BJ), ωB97M-V, r²SCAN+rVV10, in a triple-zeta basis, in PySCF, 4 runs (2 to 22 atoms): 15 to 384 s each on 8 vCPUs (AMD EPYC, Intel Xeon).", "CCSD(T) of a molecule or a capped cluster in a triple-zeta basis, with MP2 in a quadruple-zeta one, in PySCF, 3 runs (20 to 22 atoms): 548 to 1,959 s each on 16 vCPUs (AMD EPYC, Intel Xeon).", "CCSD(T) of a molecule or a capped cluster in a triple-zeta basis, with MP2 in a quadruple-zeta one, in PySCF (2 atoms): 11 s on 8 vCPUs (Intel Xeon)."]}